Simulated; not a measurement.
{"molecule": "PMe2(SiMe3)", "what": "How dimethyl(trimethylsilyl)phosphine ionises, takes up an electron and breaks into ions, in the gas", "formula": "C5H15PSi", "ligands": {"Me": "methyl", "SiMe3": "trimethylsilyl"}, "about": "Each species is calculated as one molecule in vacuum, in its lowest form found. Molecules are chosen to fill series, and some have never been made.", "series": ["The ions of MMe2(SiMe3), in the gas", "The ions of P(SiMe3)X2, in the gas", "The ions of PMe2X, in the gas", "Ions by the loss of Me from MMe2(SiMe3), in the gas", "Ions by the loss of X from P(SiMe3)X2, in the gas", "Ions by the loss of Me from PMe2X, in the gas", "Ions by the loss of SiMe3 from MMe2(SiMe3), in the gas", "Ions by the loss of SiMe3 from P(SiMe3)X2, in the gas", "Ions by the loss of X from PMe2X, in the gas"], "method": {"program": "PySCF 2.15.1, with density fitting. Our own code converges most of its orbitals, by direct minimisation, moves the atoms, and does some of its sums in a faster order.", "structures": "Relaxed in ωB97X-D3(BJ) and def2-TZVP (def2-SVP on C and H past 12 atoms), with core potentials beyond Kr, and with diffuse s and p functions for an anion. Differences of its forces gave the harmonic vibrations. Hirshfeld's charges and spins rest on spherical, spin-restricted Hartree–Fock atoms in their ground configurations, with fractional fillings.", "search": "A neutral's shapes, conformers and spins were searched with the learned potential OrbMol-v2, and then with DFT. Each ion was relaxed in its likely spins, first in def2-SVP, from the neutral's structure, from forms that the potential proposed and, with up to 8 atoms, from stretched and bent ones. It's the lowest form that any start reached, even if its bonds changed. Other isomers weren't searched for, and may lie lower.", "energies": "Differences of single points on those structures, with all electrons and scalar relativity (X2C), in x2c-TZVPPall with diffuse s, p and d functions (on H, x2c-TZVPall with a diffuse s). Each electronic state is the lowest found in ωB97X-D3(BJ), and the other methods start from it. Open shells are unrestricted, and so is a singlet where that was found to lower it. The main method is ωB97M-V, whose VV10 term is added after convergence, and B2GP-PLYP is a double hybrid. Each species has the spin that is lowest in ωB97M-V, unless all three other functionals put another lower. PBE0, and r²SCAN more so, tend to spread a hole or an extra electron too widely, which makes such ions too stable. An anion counts only if it holds its electron, in ωB97M-V and at its own structure, since the energy of one that doesn't depends on the basis.", "CCSD(T)": "On BHandHLYP's determinant of the same state, in x2c-QZVPPall with diffuse s to f functions (on H, x2c-TZVPPall with diffuse s and p). The empty orbitals are cut to the natural ones with fillings over about 10⁻⁴, and MP2 adds the rest. The valence is correlated, with the outer core of groups 1 to 12 and the filled d shell of groups 13 and 14. It isn't extrapolated to a complete basis.", "shared_terms": "Every method's value includes the same spin–orbit shift, from two-component X2C with Boettger's screening, in a split-valence basis, with 30% exact and 70% non-collinear Slater exchange, whose spin part is scaled where a transition metal's spin would otherwise change. In tests that scaling itself lowered a state by up to 0.14 eV (2% of an ionisation energy), and which states had it isn't recorded. The shift can also miss much of a degenerate level's lowering, which matters most in small radicals of heavy metals. Adiabatic values and thresholds are for 0 K, with the same unscaled zero-point energies. Vertical ones have none. An affinity is positive where the anion lies below the neutral.", "neutrals_whose_search_was_refined_in_PBE0-D3(BJ)_in_dft": ["PMe2(SiMe3)", "CH3", "PMe2", "SiMe3"]}, "checks_against_measurements": ["On 58 measured vertical ionisation energies of main-group molecules (all closed-shell, and mostly halides, hydrides and organics), ωB97M-V is off by a mean of 0.14 eV (1.3%), which passes the limit of 3% that was set beforehand, as do its trends. It had no case like this one, so this counts as unchecked.", "On 34 measured adiabatic ionisation energies of main-group molecules (mostly small hydrides, halides and alkyls, and none of Ga, In, Sn or Zn), ωB97M-V is off by a mean of 0.16 eV (1.6%), which passes the limit of 3% that was set beforehand, as do its trends. It had no case like this one, so this counts as unchecked.", "On 16 measured thresholds of dissociative ionisation (of halomethanes, three hydrides and three carbonyls), ωB97M-V is off by a mean of 0.25 eV (2.1%), which passes the limit of 3% that was set beforehand, as do its trends. It had no case like this one, so this counts as unchecked.", "Vertical affinities and the other thresholds have no check of their own."], "check_of_the_search": "120 of these molecules, of up to 25 atoms, were drawn at random and calculated again from other starts, with twice the search. Of 63 main-group ones, 59 kept their ionisation energies and adiabatic affinity within 0.05 eV (about 0.5% of an ionisation energy), and in 1 a value changed by over 0.2 eV or only one search found the ion. Of 57 with a transition metal, 54 kept their ionisation energies and adiabatic affinity within 0.05 eV (about 0.5% of an ionisation energy), and in none a value changed by over 0.2 eV or only one search found the ion.", "check_in_a_second_code": "Psi4 1.11 repeated ωB97M-V's single points for 56 small molecules drawn at random, from its own first guess and with no search for the electronic state. Of 99 adiabatic ionisation energies and affinities, 88 agree within 0.02 eV (about 0.2% of an ionisation energy, or 1% of an affinity), and 9 differ by over 0.1 eV. In 8 of those Psi4's total energies are the higher, as they would be if it stopped in a higher state. The median difference is 0.3 meV. ", "ionisation": {"vertical_ionisation_energy": {"eV": {"ωB97M-V": 8.02, "PBE0-D3(BJ)": 7.86, "r²SCAN-D4": 7.79, "B2GP-PLYP-D3(BJ)": 7.97, "CCSD(T)": 8.11}, "agreement": "They agree on its sign, and span 0.32 eV (4% of ωB97M-V's).", "of_which_eV": {"spin–orbit": 0.0}}, "adiabatic_ionisation_energy": {"eV": {"ωB97M-V": 7.29, "PBE0-D3(BJ)": 7.1, "r²SCAN-D4": 7.04, "B2GP-PLYP-D3(BJ)": 7.21, "CCSD(T)": 7.37}, "agreement": "They agree on its sign, and span 0.33 eV (5% of ωB97M-V's).", "of_which_eV": {"zero-point": -0.02, "spin–orbit": 0.0}}, "the_ion's_relaxation_from_the_neutral's_structure_in_ωB97M-V_eV": -0.72, "the_orbital_that_is_emptied_in_ωB97M-V": {"percent_on": {"P 3p": 68, "H 1s": 9, "C 2p": 8, "P 3s": 8, "Si 3p": 5}, "rms_radius_Å": 1.8, "without_that_electron_it_is_a": "doublet"}}, "attachment": {"notes": ["At the neutral's structure, PMe2(SiMe3)⁻ isn't bound in these calculations, so no vertical affinity is given.", "No form of PMe2(SiMe3)⁻ was found that holds its electron and lies less than 1 eV above PMe2(SiMe3), in ωB97X-D3(BJ) and without zero-point energy."]}, "breaking": {"a_threshold_is": "The least energy that an electron has to bring, for two parts at rest in their lowest forms. An ion can appear later than that, since no barrier or rate of breaking is calculated, and attachment happens only at the molecule's resonances, which aren't calculated either. A negative threshold means that the step gives out energy. To break a bond into neutrals or an ion pair, an electron usually has to excite the molecule first, which can take several eV more than the energy given. Only the breaks that are listed were calculated, and another, such as one within a ligand or the loss of H2 or HX, may need less.", "breaks": [{"parts": [{"species": "PMe(SiMe3)", "name": "methyl(trimethylsilyl)phosphorus", "spins": {"PMe(SiMe3)": "doublet", "PMe(SiMe3)⁺": "singlet", "PMe(SiMe3)⁻": "singlet"}, "in_ωB97M-V_eV": {"adiabatic ionisation energy, to PMe(SiMe3)⁺ (rearranged)": 6.87, "adiabatic electron affinity": 1.35}, "notes": ["PMe(SiMe3)⁺ has 1 new P–C contact at a bonding distance (1.93 Å).", "In the search's def2-SVP, the lowest form with the neutral's bonds is a singlet 0.9 eV higher, which may not be a minimum."]}, {"species": "CH3", "name": "methyl radical", "spins": {"CH3": "doublet", "CH3⁺": "singlet", "CH3⁻": "singlet"}, "in_ωB97M-V_eV": {"adiabatic ionisation energy": 9.74, "adiabatic electron affinity": 0.05}}], "thresholds": [{"bond dissociation energy at 0 K": "PMe2(SiMe3) → PMe(SiMe3) + CH3", "eV": {"ωB97M-V": 3.09, "PBE0-D3(BJ)": 2.97, "r²SCAN-D4": 2.76, "B2GP-PLYP-D3(BJ)": 2.96, "CCSD(T)": 3.03}, "agreement": "They agree on its sign, and span 0.33 eV (11% of ωB97M-V's).", "of_which_eV": {"zero-point": -0.24, "spin–orbit": 0.0}}, {"dissociative ionisation": "e⁻ + PMe2(SiMe3) → PMe(SiMe3)⁺ (rearranged) + CH3 + 2 e⁻", "eV": {"ωB97M-V": 9.96, "PBE0-D3(BJ)": 9.92, "r²SCAN-D4": 9.79, "B2GP-PLYP-D3(BJ)": 9.97, "CCSD(T)": 10.1}, "agreement": "They agree on its sign, and span 0.31 eV (3% of ωB97M-V's).", "of_which_eV": {"zero-point": -0.21, "spin–orbit": 0.0}, "dissociation_energy_of_PMe2(SiMe3)⁺_into_these_in_ωB97M-V_eV": 2.67}, {"dissociative ionisation": "e⁻ + PMe2(SiMe3) → PMe(SiMe3) + CH3⁺ + 2 e⁻", "eV": {"ωB97M-V": 12.82, "PBE0-D3(BJ)": 12.96, "r²SCAN-D4": 12.91, "B2GP-PLYP-D3(BJ)": 12.73, "CCSD(T)": 12.84}, "agreement": "They agree on its sign, and span 0.23 eV (2% of ωB97M-V's).", "of_which_eV": {"zero-point": -0.2, "spin–orbit": 0.0}, "dissociation_energy_of_PMe2(SiMe3)⁺_into_these_in_ωB97M-V_eV": 5.54}, {"dissociative attachment": "e⁻ + PMe2(SiMe3) → PMe(SiMe3)⁻ + CH3", "eV": {"ωB97M-V": 1.73, "PBE0-D3(BJ)": 1.74, "r²SCAN-D4": 1.53, "B2GP-PLYP-D3(BJ)": 1.68, "CCSD(T)": 1.62}, "agreement": "They agree on its sign, and span 0.21 eV (12% of ωB97M-V's).", "of_which_eV": {"zero-point": -0.28, "spin–orbit": 0.0}}, {"dissociative attachment": "e⁻ + PMe2(SiMe3) → PMe(SiMe3) + CH3⁻", "eV": {"ωB97M-V": 3.03, "PBE0-D3(BJ)": 3.04, "r²SCAN-D4": 2.89, "B2GP-PLYP-D3(BJ)": 3.01, "CCSD(T)": 2.98}, "agreement": "They agree on its sign, and span 0.15 eV (5% of ωB97M-V's).", "of_which_eV": {"zero-point": -0.27, "spin–orbit": 0.0}}, {"ion pair": "e⁻ + PMe2(SiMe3) → PMe(SiMe3)⁺ (rearranged) + CH3⁻ + e⁻", "eV": {"ωB97M-V": 9.91, "PBE0-D3(BJ)": 9.99, "r²SCAN-D4": 9.92, "B2GP-PLYP-D3(BJ)": 10.02, "CCSD(T)": 10.05}, "agreement": "They agree on its sign, and span 0.14 eV (1% of ωB97M-V's).", "of_which_eV": {"zero-point": -0.24, "spin–orbit": 0.0}}]}, {"parts": [{"species": "PMe2", "name": "dimethylphosphorus", "spins": {"PMe2": "doublet", "PMe2⁺": "singlet", "PMe2⁻": "singlet"}, "in_ωB97M-V_eV": {"adiabatic ionisation energy": 7.76, "adiabatic electron affinity": 0.6}}, {"species": "SiMe3", "name": "trimethylsilyl radical", "spins": {"SiMe3": "doublet", "SiMe3⁺": "singlet", "SiMe3⁻": "singlet"}, "in_ωB97M-V_eV": {"adiabatic ionisation energy": 6.05, "adiabatic electron affinity": 0.92}}], "thresholds": [{"bond dissociation energy at 0 K": "PMe2(SiMe3) → PMe2 + SiMe3", "eV": {"ωB97M-V": 3.13, "PBE0-D3(BJ)": 2.96, "r²SCAN-D4": 2.82, "B2GP-PLYP-D3(BJ)": 3.03, "CCSD(T)": 3.09}, "agreement": "They agree on its sign, and span 0.31 eV (10% of ωB97M-V's).", "of_which_eV": {"zero-point": -0.11, "spin–orbit": 0.0}}, {"dissociative ionisation": "e⁻ + PMe2(SiMe3) → PMe2⁺ + SiMe3 + 2 e⁻", "eV": {"ωB97M-V": 10.9, "PBE0-D3(BJ)": 10.94, "r²SCAN-D4": 10.86, "B2GP-PLYP-D3(BJ)": 10.95, "CCSD(T)": 11.04}, "agreement": "They agree on its sign, and span 0.18 eV (2% of ωB97M-V's).", "of_which_eV": {"zero-point": -0.15, "spin–orbit": 0.0}, "dissociation_energy_of_PMe2(SiMe3)⁺_into_these_in_ωB97M-V_eV": 3.61}, {"dissociative ionisation": "e⁻ + PMe2(SiMe3) → PMe2 + SiMe3⁺ + 2 e⁻", "eV": {"ωB97M-V": 9.18, "PBE0-D3(BJ)": 9.2, "r²SCAN-D4": 9.11, "B2GP-PLYP-D3(BJ)": 9.19, "CCSD(T)": 9.35}, "agreement": "They agree on its sign, and span 0.24 eV (3% of ωB97M-V's).", "of_which_eV": {"zero-point": -0.13, "spin–orbit": 0.0}, "dissociation_energy_of_PMe2(SiMe3)⁺_into_these_in_ωB97M-V_eV": 1.89}, {"dissociative attachment": "e⁻ + PMe2(SiMe3) → PMe2⁻ + SiMe3", "eV": {"ωB97M-V": 2.53, "PBE0-D3(BJ)": 2.49, "r²SCAN-D4": 2.36, "B2GP-PLYP-D3(BJ)": 2.52, "CCSD(T)": 2.46}, "agreement": "They agree on its sign, and span 0.17 eV (7% of ωB97M-V's).", "of_which_eV": {"zero-point": -0.14, "spin–orbit": 0.0}}, {"dissociative attachment": "e⁻ + PMe2(SiMe3) → PMe2 + SiMe3⁻", "eV": {"ωB97M-V": 2.21, "PBE0-D3(BJ)": 2.25, "r²SCAN-D4": 2.14, "B2GP-PLYP-D3(BJ)": 2.26, "CCSD(T)": 2.18}, "agreement": "They agree on its sign, and span 0.12 eV (5% of ωB97M-V's).", "of_which_eV": {"zero-point": -0.17, "spin–orbit": 0.0}}, {"ion pair": "e⁻ + PMe2(SiMe3) → PMe2⁻ + SiMe3⁺ + e⁻", "eV": {"ωB97M-V": 8.58, "PBE0-D3(BJ)": 8.72, "r²SCAN-D4": 8.66, "B2GP-PLYP-D3(BJ)": 8.69, "CCSD(T)": 8.72}, "agreement": "They agree on its sign, and span 0.14 eV (2% of ωB97M-V's).", "of_which_eV": {"zero-point": -0.16, "spin–orbit": 0.0}}]}], "notes": ["In ωB97M-V the lowest dissociative ionisation here is e⁻ + PMe2(SiMe3) → PMe2 + SiMe3⁺ + 2 e⁻, at 9.18 eV. It's the lowest in the other methods too.", "In ωB97M-V the lowest dissociative attachment here is e⁻ + PMe2(SiMe3) → PMe(SiMe3)⁻ + CH3, at 1.73 eV. It's the lowest in the other methods too."]}, "structures": [{"species": "PMe2(SiMe3)", "spin": "singlet", "in_ωB97X-D3(BJ)": {"parts": [{"part": "P", "count": 1, "Hirshfeld_charge_e": -0.01}, {"part": "Me", "count": 2, "distances_Å": {"P–C": 1.85}, "Hirshfeld_charge_e": -0.02}, {"part": "SiMe3", "count": 1, "distances_Å": {"P–Si": 2.242}, "Hirshfeld_charge_e": 0.06}], "angles_degrees": {"C–P–C": [100], "C–P–Si": [100]}, "zero_point_energy_eV": 5.132, "atoms_Å": "P 0.000 0.000 0.000; C -1.701 0.482 0.542; H -1.778 0.643 1.629; H -2.003 1.405 0.025; H -2.414 -0.307 0.255; C 0.352 -1.360 1.203; H 0.138 -1.079 2.246; H 1.409 -1.654 1.125; H -0.257 -2.241 0.948; C 2.998 1.246 0.737; Si 1.181 1.656 0.945; C 0.793 1.865 2.769; C 0.765 3.239 0.034; H 3.251 1.114 -0.326; H 3.629 2.054 1.142; H 3.262 0.317 1.267; H -0.268 2.106 2.935; H 1.392 2.690 3.190; H 1.030 0.955 3.342; H 0.977 3.141 -1.043; H 1.359 4.082 0.423; H -0.300 3.499 0.147"}}, {"species": "PMe2(SiMe3)⁺", "spin": "doublet", "⟨S²⟩_in_ωB97M-V": 0.75, "starts_relaxed": {"by the learned potential": 22, "by DFT": 2}, "in_ωB97X-D3(BJ)": {"parts": [{"part": "P", "count": 1, "Hirshfeld_charge_e": 0.33, "Hirshfeld_spin": 0.73}, {"part": "Me", "count": 2, "distances_Å": {"P–C": 1.799}, "Hirshfeld_charge_e": 0.14, "Hirshfeld_spin": 0.08}, {"part": "SiMe3", "count": 1, "distances_Å": {"P–Si": 2.305}, "Hirshfeld_charge_e": 0.4, "Hirshfeld_spin": 0.1}], "angles_degrees": {"C–P–C": [109], "C–P–Si": [117]}, "zero_point_energy_eV": 5.117, "atoms_Å": "P 0.000 0.000 0.000; C 0.631 0.972 1.376; H 1.079 0.309 2.130; H -0.181 1.554 1.837; H 1.400 1.672 1.006; C -0.825 1.091 -1.169; H -0.090 1.798 -1.590; H -1.267 0.502 -1.985; H -1.616 1.665 -0.663; C 1.978 -2.557 0.584; Si 1.429 -1.576 -0.888; C 0.384 -2.496 -2.108; C 2.763 -0.534 -1.655; H 1.134 -3.061 1.079; H 2.508 -1.937 1.323; H 2.680 -3.337 0.246; H 1.006 -3.265 -2.596; H -0.006 -1.839 -2.901; H -0.460 -3.009 -1.622; H 3.289 0.084 -0.912; H 3.508 -1.209 -2.111; H 2.376 0.117 -2.453"}}], "run_times": ["ωB97X-D3(BJ) relaxations of a neutral species, with its vibrations, and its single points in four functionals and with spin–orbit coupling, and its ions at that structure, its Hartree–Fock orbitals and its dipole in small fields, in PySCF, 2 runs (18 to 22 atoms): 870 to 980 s each on 8 vCPUs (AMD EPYC, Intel Xeon).", "CCSD(T) in a quadruple-zeta basis, in PySCF, 9 runs (18 to 22 atoms): 312 to 6,239 s each on 16 vCPUs (AMD EPYC, Intel Xeon).", "search over the ions' shapes, conformers and spins, with the learned potential OrbMol-v2, 5 runs (4 to 22 atoms): 24 to 79 s each on 4 vCPUs (AMD EPYC).", "ωB97X-D3(BJ) relaxations of a cation, with its vibrations, and its single points in four functionals and with spin–orbit coupling, in PySCF, 2 runs (18 to 22 atoms): 346 to 983 s each on 8 vCPUs (AMD EPYC, Intel Xeon).", "ωB97X-D3(BJ) relaxations of an anion, in PySCF (22 atoms): 472 s on 8 vCPUs (AMD EPYC).", "search over shapes, conformers and spins, with the learned potential OrbMol-v2 (18 atoms): 30 s on 4 vCPUs (AMD EPYC).", "ωB97X-D3(BJ) relaxations of an anion, with its vibrations, and its single points in four functionals and with spin–orbit coupling, in PySCF (18 atoms): 554 s on 8 vCPUs (AMD EPYC).", "ωB97X-D3(BJ) relaxations of a neutral species, with its vibrations, and its single points in four functionals and with spin–orbit coupling, and its ions at that structure, its Hartree–Fock orbitals and its dipole in small fields, in PySCF, 3 runs (4 to 13 atoms): 35 to 498 s each on 4 vCPUs (AMD EPYC).", "CCSD(T) in a quadruple-zeta basis, in PySCF, 6 runs (4 to 9 atoms): 9 to 168 s each on 4 vCPUs (AMD EPYC).", "ωB97X-D3(BJ) relaxations of a cation, with its vibrations, and its single points in four functionals and with spin–orbit coupling, in PySCF, 3 runs (4 to 13 atoms): 17 to 216 s each on 4 vCPUs (AMD EPYC).", "ωB97X-D3(BJ) relaxations of an anion, with its vibrations, and its single points in four functionals and with spin–orbit coupling, in PySCF, 3 runs (4 to 13 atoms): 29 to 260 s each on 4 vCPUs (AMD EPYC, Intel Xeon).", "CCSD(T) in a quadruple-zeta basis, in PySCF, 3 runs (13 atoms): 74 to 508 s each on 8 vCPUs (AMD EPYC)."]}